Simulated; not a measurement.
{"formula": "C8H7CoN3O2S2", "space_group": "P-1", "property": "band gap and magnetic moments under pressure", "method": {"name": "r²SCAN+rVV10, from cells of slightly less and more volume with the shape and atoms relaxed, at 0 K", "program": "dft", "known_error": "In our tests of r²SCAN on nine mostly stiff crystals without moments, the gap's dE/d ln V was on average 1.0 eV from the measured one and its dE/dP 7 meV per GPa, though a soft crystal's error per GPa can be many times that, and those tests say nothing of a magnet's slopes."}, "notes": ["Its molecules, chains or layers are only weakly bound to one another, so the modulus, and any slope per GPa, is rough.", "The remaining notes are on the crystal's structure and ground state.", "Without a U, the gap in r²SCAN+rVV10 of a compound with moments on an open d shell can be several times too narrow.", "r²SCAN+rVV10 can choose the wrong magnetic order, or give one to a crystal that really has none."], "caution": "Some of these results are doubtful; see the notes after them.", "structure": {"cell": {"a": 7.373, "b": 8.242, "c": 10.074, "alpha": 71.74, "beta": 68.83, "gamma": 79.08}, "sites": [["Co", "2i", 0.1284, 0.1559, -0.0073], ["C", "2i", 0.0498, 0.8188, 0.3508], ["C", "2i", 0.1137, 0.7024, 0.4588], ["C", "2i", 0.1697, 0.5455, 0.8504], ["C", "2i", 0.2402, 0.5597, 0.426], ["C", "2i", 0.2376, 0.6666, 0.1767], ["C", "2i", 0.3068, 0.5457, 0.281], ["C", "2i", 0.405, 0.2926, 0.5122], ["C", "2i", 0.4779, 0.0499, 0.1418], ["O", "2i", 0.0313, 0.9094, 0.1147], ["O", "2i", 0.2856, 0.4456, 0.5387], ["N", "2i", 0.1083, 0.7972, 0.2134], ["N", "2i", 0.1567, 0.3983, 0.8777], ["N", "2i", 0.3794, 1.0422, 0.8831], ["H", "2i", 0.0637, 0.7184, 0.5696], ["H", "2i", 0.0503, 0.0694, 0.6337], ["H", "2i", 0.2777, 0.6639, 0.0629], ["H", "2i", 0.3415, 0.2277, 0.462], ["H", "2i", 0.4082, 0.4412, 0.2479], ["H", "2i", 0.4486, 0.6765, 0.5611], ["H", "2i", 0.4082, 0.2129, 0.6203], ["S", "2i", 0.1907, 0.7494, 0.8167], ["S", "2i", 0.2792, 0.1793, 0.1731]], "relaxed_in": "r²SCAN+rVV10", "starting_structure": "a measured one from the Crystallography Open Database"}, "values": {"gap_slope_with_pressure_meV_per_GPa": -59.0, "gap_slope_with_log_volume_eV": 0.76, "least_direct_gap_slope_with_log_volume_eV": 0.78, "log_moment_slope_with_log_volume": -0.03, "hydrostatic_bulk_modulus_GPa": 13.0}, "ground_state": {"method": "r²SCAN+rVV10", "program": "dft", "energy_above_hull_meV_per_atom": 362, "band_gap_eV": 1.3, "magnetic_order": "antiferromagnetic"}, "notes_on_the_results": {"notes": ["With 2% less and more volume (steps of 0.02 in ln V), and the shape and atoms relaxed, in the same magnetic order, the pressure changes by +0.28 and −0.24 GPa, which is a bulk modulus of 13.0 GPa. Each 1% of volume changes a by 0.43%, b by 0.13% and c by 0.10%, and the angles too.", "The r²SCAN+rVV10 gap changes by −15 meV when squeezed and by +15 meV when stretched, so dE/d ln V is 0.76 eV and dE/dP is −59.0 meV per GPa.", "The gap stays direct, so the least direct gap has nearly the same slope.", "The integral of the spin density's size, which is 0.13 μB per atom, changes by +0.06% when squeezed and by −0.07% when stretched, so d ln m/d ln V is −0.03.", "A slope of under 1 eV in the volume is within the method's error, so even its sign is unsure.", "The remaining notes are on the crystal's structure and ground state.", "The crystal's relaxation moved far from the starting structure.", "Its volume ends 6% smaller and its cell's a ends 6% shorter than in the measured structure from which it began. The calculation leaves out thermal and zero-point expansion."]}, "run_times": {"this_property": ["r²SCAN+rVV10 relaxation in a fixed cell, 11 runs (92 atoms, 48 k-points, spin-polarised): from 1.9 min (1 step) to 6.2 min (8 steps) on 16 vCPUs (AMD EPYC), summing to 51 min.", "r²SCAN+rVV10 single point with band energies, 3 runs (92 atoms, 48 k-points, spin-polarised): from 2.0 min (bands at 35 k-points) to 3.4 min (bands at 71 k-points) on 16 vCPUs (AMD EPYC), summing to 7.7 min.", "Together these used 16 vCPU-hours."]}}